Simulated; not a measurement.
{"formula": "ZrS2", "space_group": "P-3m1", "property": "relaxed structure and ground state", "method": {"name": "r²SCANh", "program": "dft", "in_general": "The crystal is relaxed with density functional theory in a plane-wave PAW code, using r²SCANh, a hybrid of r²SCAN with a tenth of exact exchange, with spin. DFT starts from a learned potential's guess (PET-MAD or PET-OMat) where that lies near the starting structure, and from the starting structure too where the guess goes far. A few collinear magnetic orders are tried wherever a moment survives, and the relaxation keeps the starting symmetry unless such an order lowers it. All this is at 0 K, for perfectly ordered crystals, without zero-point energy, spin–orbit coupling, a Hubbard U or long-range dispersion forces. Here r²SCAN relaxes each crystal first and searches its magnetic orders. r²SCANh then relaxes it again on a coarser k-mesh, and its energy is corrected to the usual mesh by the change that r²SCAN shows between the two. That leaves an error of about 2 meV per atom in an insulator, and up to 20 in a metal. Where both functionals give a crystal no moments and a gap of over 0.15 eV, and r²SCAN shows that the coarser mesh displaces its structure, that is corrected in the same way."}, "values": {"volume_Å3_per_atom": 23.98, "density_g_per_cm3": 3.59, "formation_energy_eV_per_atom": -1.837, "band_gap_eV": 1.94, "least_direct_gap_eV": 2.59, "magnetic_order": "none"}, "structure": {"cell": {"a": 3.688, "c": 6.108}, "sites": [["Zr", "1a", 0, 0, 0], ["S", "2d", "1/3", "2/3", 0.2346]], "relaxed_in": "r²SCANh", "starting_structure": "a calculated one from the Materials Project", "before_relaxation": {"space_group": "P-3m1", "cell": {"a": 3.691, "c": 6.041}, "sites": [["Zr", "1a", 0, 0, 0], ["S", "2d", "1/3", "2/3", 0.2379]]}}, "notes_on_the_results": {"notes": ["Relaxed ZrS₂: space group P-3m1, 3 atoms in the primitive cell, 23.98 Å³ per atom, 3.59 g/cm³", "Neighbours: Zr has 6 S at 2.57 Å [ZrS₆ octahedron]. S has 3 Zr at 2.57 Å. The shortest Zr–Zr distance is 3.69 Å.", "The strongest bonds, judged by their lengths, form layers, and the shortest contact between those is S–S at 3.88 Å.", "Formation energy: −1.837 eV per atom, from ω-Zr (space group P6/mmm; r²SCANh puts this form 13 meV per atom lower than hcp Zr) and orthorhombic S₈ (space group Fddd).", "Magnetism: no moments.", "r²SCAN had relaxed the crystal to 23.99 Å³ per atom.", "Band gap (r²SCANh): 1.94 eV, indirect, from a point near k = (0.09, 0.06, 0) to L. The least direct gap is 2.59 eV, at Γ. On this structure r²SCAN's gap is 1.38 eV, and its least direct gap is 2.01 eV. Here k is in the reciprocal axes of the conventional cell."]}, "run_times": {"this_calculation": ["r²SCAN single point, 5 runs (3 atoms): from 2 s (75 k-points) to 3 s (600 k-points) on 4 vCPUs (Intel Xeon), summing to 13 s.", "r²SCAN relaxation, 4 runs (3 atoms): from 3 s (75 k-points, 6 steps) to 12 s (600 k-points, 6 steps) on 4 vCPUs, summing to 29 s.", "r²SCANh relaxation (3 atoms, 75 k-points, 4 steps): 12 s on 16 vCPUs (AMD EPYC).", "r²SCANh single point (3 atoms, 75 k-points): 4 s on 16 vCPUs (AMD EPYC).", "r²SCAN single point with band energies, 3 runs (3 atoms, 144 k-points): from 2 s (bands at 52 k-points) to 4 s (bands at 126 k-points) on 4 vCPUs, summing to 8 s.", "r²SCANh single point with band energies (3 atoms, 243 k-points, bands at 4 k-points): 54 s on 16 vCPUs (Intel Xeon).", "Together these used 22 vCPU-minutes."]}}